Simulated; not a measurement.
{"formula": "K2Au2PaTe4", "space_group": "C2/m", "property": "Mössbauer parameters", "of": {"nucleus": "197Au"}, "method": {"name": "r²SCAN+rVV10", "program": "dft", "known_error": "Those of linear gold(I) were 11 to 38% too small, and those of square-planar gold(III) up to 1.9 mm/s off, most of all where the measured one is near zero. These runs use the DFT code's usual PAW data, as the ground state did."}, "notes": ["The hyperfine field rests on the calculated magnetic order, leaves out its orbital and dipolar parts, which can be as large, and isn't given as a value. It has hardly been tested at this nucleus, and may be several times off.", "Spin–orbit coupling is left out, which can move the gradients at and beside Au, Pa and Te. In our tests it moved some heavy elements' by next to nothing, and Bi's in Bi₂Se₃ by over half.", "The gradients are those of the magnetic state, whose order, uneven filling of the orbitals or slight distortion can give a site a gradient or an asymmetry that the structure's symmetry forbids.", "The remaining notes are on the crystal's structure and ground state.", "Few compounds of Pa have been made, so a missing competing phase is likelier than usual.", "A partly filled 5f shell has several states in r²SCAN, and a calculation can end in one that is up to 0.1 eV per atom above the lowest, with another gap and another ranking of the magnetic orders.", "With moments on an open 5f shell, the gap in r²SCAN+rVV10 was typically one to two thirds of HSE06's in our tests, both without spin–orbit coupling, which may narrow them.", "With spin–orbit coupling a gap in r²SCAN+rVV10 is usually too narrow, so it needn't be nearer the real one than the gap without.", "r²SCAN+rVV10 can choose the wrong magnetic order, or give one to a crystal that really has none."], "caution": "The crystal's structure or ground state is in some doubt; see the notes after the results.", "structure": {"cell": {"a": 16.898, "b": 4.553, "c": 8.161, "beta": 111.52}, "sites": [["K", "4i", 0.1383, 0, 0.5757], ["Au", "4i", 0.3659, 0, 0.7674], ["Pa", "2a", 0, 0, 0], ["Te", "4i", 0.2029, 0, 0.1694], ["Te", "4i", 0.4749, 0, 0.2414]], "relaxed_in": "r²SCAN+rVV10", "starting_structure": "a calculated one from the Alexandria database"}, "values": {"sites": {"Au": {"isomer_shift_mm_per_s": null, "quadrupole_splitting_mm_per_s": 4.5, "Vzz_1e21_V_per_m2": 41.9, "asymmetry": 0.28, "Vzz_axis": "at 84° to its shortest bond (to Te)", "contact_hyperfine_field_T": null}}}, "ground_state": {"method": "r²SCAN+rVV10", "program": "dft", "energy_above_hull_meV_per_atom": 16, "magnetic_order": "antiferromagnetic"}, "notes_on_the_results": {"notes": ["The parameters are for atoms at rest. Velocities are for the γ ray of 77.3 keV. The splitting has the sign of eQVzz, for the ground level's tabulated quadrupole moment Q of +547 mb (Stone, IAEA, INDC(NDS)-0833, 2021).", "At Au the isomer shift comes out as +1.76 mm/s.", "At Au the calculation gives a contact hyperfine field of size 0.3 T.", "By Löwdin's projections in the DFT code, Au's d orbitals hold 9.72 electrons, and dxy + dx²−y² − (dxz + dyz)/2 − dz² is −0.06, with z along the axis of Vzz. These counts move charge from anions to cations, so they compare only between sites with like neighbours, and to about 0.03 electron. A positive imbalance makes Vzz more positive, but uneven p orbitals, which aren't counted, often outweigh it.", "The isomer shift is against a source in Pt, from the density at the nucleus by a straight line that is fitted to the measured shifts of 12 sites. It misses those by nearly a fifth of their range, so the shift isn't given as a value.", "The remaining notes are on the crystal's structure and ground state.", "The ground state's moments on protactinium are the spins alone, without the orbital moments that spin–orbit coupling brings. The real moments on protactinium, and their order, may be quite different, or they may vanish.", "The ground state's band edges weren't searched for again with spin–orbit coupling, so its gap with that may be too wide."]}, "run_times": {"this_property": ["r²SCAN+rVV10 single point with electric field gradients (18 atoms, 64 k-points, spin-polarised): 3.2 min on 16 vCPUs (Intel Xeon).", "r²SCAN+rVV10 single point (18 atoms, 64 k-points, spin-polarised): 40 min on 16 vCPUs (Intel Xeon).", "Together these used 12 vCPU-hours."]}}